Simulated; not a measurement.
{"pair": "B–Y", "atomic_numbers": [5, 39], "series": ["Short-range repulsion between B and another atom", "Short-range repulsion between Y and another atom"], "about": "The energy of two neutral atoms as they're pushed together, over that of the separate atoms in the same method. It sets how an ion scatters and slows in plasma etching, sputtering and implantation. Each value is that of the lowest electronic state found with the nuclei at rest. A real collision can be too fast to stay in that state, and can eject electrons, and in a solid the neighbours change the last few eV.", "method": "All-electron calculations in PySCF, spin-unrestricted, with scalar relativity (spin-free X2C), Gaussian nuclei, density fitting and no spin–orbit coupling. The basis is Dyall's uncontracted all-electron triple-zeta one, to which we added even-tempered diffuse functions, and d and f functions in its gaps. It has no counterpoise correction. Of the functionals, r²SCAN is the main one, and only ωB97M-V has a term for dispersion.", "search": "At each distance r²SCAN searched the spins and the numbers of filled σ, π, δ and φ orbitals, in the like double-zeta basis, with real orbitals and the symmetry C2v. It moved one electron at a time, tried the neighbouring distances' configurations and orbitals, and tried opposite spins on the two atoms. The other methods ranked up to twelve of its configurations within 2 eV of its lowest, in that basis. Its own lowest few and each of theirs were then run in the triple-zeta basis, where each method gives its lowest. They all start from r²SCAN's orbitals, so they can miss a state that it puts higher or lacks, as where Hartree–Fock would part the two spins further, or slide into another of the same symmetry. No solution's stability was tested, so one may be a saddle point, and too high. For each free atom, up to eight within 2 eV were run in every method. A d-block atom was also run from every high-spin filling of its s and d orbitals, and of their hybrids. Under about 100 eV, Hartree–Fock then made a like search of its own for the pair, and gives the lower of its two results. MP2 and CCSD(T) weren't run on that search's states.", "correlated_methods": "CCSD(T) is unrestricted MP2 in the triple-zeta basis, plus the difference between CCSD(T) and MP2 in the double-zeta one, without its highest empty orbitals. For the pair it's the lowest over the configurations that are lowest in r²SCAN, ωB97M-V or MP2. A run with an amplitude over 0.6 has broken down, and isn't counted, for the pair or for an atom. CCSD(T) also needs the same Hartree–Fock determinant in both bases. So under 100 eV it isn't given where a jump in the difference between their MP2 correlation energies suggests otherwise, as at about 0.2% of points. MP2 and CCSD(T) correlate the outer 34 of the 44 electrons, and are given only at distances where a gap still lies between those and the rest. In MP2 tests of four heavy pairs that freeze shallow shells, that raised the repulsion by up to 4% at 20 to 110 eV, and by up to 16% at a few eV.", "formulas": "ZBL, Kr–C and Molière aren't calculations of this pair. They're the general screened Coulomb formulas that simulators of sputtering and implantation use, with the last two on Firsov's screening length, as in SDTrimSP's manual (Mutzke et al., report IPP 2019-02).", "numerical_checks": "A sample of 89 pairs was searched again, about twice as widely. Atoms with open d shells are the hardest to search, and there is one such atom in 39 of those pairs, and two in 14. Of the sample's 1845 distances, the second search was over 0.05 eV lower at 5 (at worst by 0.08 eV, for Mg–La at 2.2 Å, or 4% of its energy of 2.11 eV), and the first at 4 (at worst by 0.12 eV, for Br–Zr at 2 Å, or 7.1% of its energy of -1.67 eV). At 24 test geometries of 12 pairs, a much finer grid, exact integrals on the same density, and dropping fewer nearly dependent functions each moved r²SCAN's repulsion by at most 0.004 eV, and at most 0.7%.", "lab_check": "This sort of pair hasn't been checked against measurements, which we have only for pairs of noble gases. Pairs of noble gases missed our check against 26 curves of 14 pairs, which were fitted to the scattering of fast beams between 1954 and 1974, and mostly come from one review (Leonas, Sov. Phys. Usp. 15, 266 (1973)). At the middles of those curves, from 0.4 to 78 eV, r²SCAN's closest approach is off by a mean 5.4% (the mark was 5%, the signed mean is +3.7% and the worst 13%), CCSD(T)'s by 5.4% and the ZBL formula's by 9.7%. In its changes between pairs, of a mean 0.61 Å, r²SCAN is off by 21% (the mark was a third), with the right sign in 219 of the 222 over 0.1 Å.", "free_atoms_in_r²SCAN": {"B": {"spin": 1, "highest_filled_level_eV": -4.58}, "Y": {"spin": 1, "highest_filled_level_eV": -3.2}}, "energies_eV": [{"distance_Å": 0.125, "r²SCAN": 9165.8, "LDA": 9159.0, "PBE0": 9164.5, "ωB97M-V": 9166.6, "Hartree–Fock": 9171.0, "MP2": 9166.0, "CCSD(T)": 9166.9, "ZBL": 9315.7, "Kr–C": 9298.2, "Molière": 8901.6}, {"distance_Å": 0.15, "r²SCAN": 6615.2, "LDA": 6609.0, "PBE0": 6614.1, "ωB97M-V": 6615.8, "Hartree–Fock": 6619.8, "MP2": 6614.9, "CCSD(T)": 6615.7, "ZBL": 6770.2, "Kr–C": 6755.8, "Molière": 6478.1}, {"distance_Å": 0.2, "r²SCAN": 3838.5, "LDA": 3832.5, "PBE0": 3837.7, "ωB97M-V": 3839.2, "Hartree–Fock": 3843.4, "MP2": 3838.3, "CCSD(T)": 3839.1, "ZBL": 3928.4, "Kr–C": 3940.7, "Molière": 3802.1}, {"distance_Å": 0.25, "r²SCAN": 2486.0, "LDA": 2479.4, "PBE0": 2485.5, "ωB97M-V": 2487.2, "Hartree–Fock": 2493.0, "MP2": 2486.9, "CCSD(T)": 2487.9, "ZBL": 2473.5, "Kr–C": 2505.9, "Molière": 2450.9}, {"distance_Å": 0.3, "r²SCAN": 1702.7, "LDA": 1696.8, "PBE0": 1702.9, "ωB97M-V": 1704.4, "Hartree–Fock": 1711.2, "MP2": 1705.1, "CCSD(T)": 1706.1, "ZBL": 1644.9, "Kr–C": 1685.0, "Molière": 1684.3}, {"distance_Å": 0.35, "r²SCAN": 1183.5, "LDA": 1178.7, "PBE0": 1183.5, "ωB97M-V": 1184.6, "Hartree–Fock": 1189.8, "MP2": 1184.7, "CCSD(T)": 1185.4, "ZBL": 1138.7, "Kr–C": 1178.5, "Molière": 1211.7}, {"distance_Å": 0.4, "r²SCAN": 838.4, "LDA": 834.1, "PBE0": 838.3, "ωB97M-V": 839.0, "Hartree–Fock": 843.6, "MP2": 838.8, "CCSD(T)": 839.4, "ZBL": 813.4, "Kr–C": 848.8, "Molière": 901.3}, {"distance_Å": 0.45, "r²SCAN": 607.8, "LDA": 604.0, "PBE0": 607.8, "ωB97M-V": 608.4, "Hartree–Fock": 612.6, "MP2": 608.1, "CCSD(T)": 608.8, "ZBL": 596.0, "Kr–C": 625.8, "Molière": 687.3}, {"distance_Å": 0.5, "r²SCAN": 451.2, "LDA": 447.7, "PBE0": 451.2, "ωB97M-V": 451.8, "Hartree–Fock": 455.8, "MP2": 451.4, "CCSD(T)": 452.2, "ZBL": 445.9, "Kr–C": 470.2, "Molière": 534.1}, {"distance_Å": 0.6, "r²SCAN": 264.6, "LDA": 261.4, "PBE0": 264.6, "ωB97M-V": 265.1, "Hartree–Fock": 268.8, "MP2": 264.8, "CCSD(T)": 265.6, "ZBL": 262.4, "Kr–C": 278.0, "Molière": 335.7}, {"distance_Å": 0.7, "r²SCAN": 162.9, "LDA": 160.1, "PBE0": 162.9, "ωB97M-V": 163.4, "Hartree–Fock": 167.0, "MP2": 163.3, "CCSD(T)": 164.0, "ZBL": 162.6, "Kr–C": 172.5, "Molière": 218.9}, {"distance_Å": 0.8, "r²SCAN": 101.0, "LDA": 98.4, "PBE0": 100.9, "ωB97M-V": 101.3, "Hartree–Fock": 104.7, "MP2": 101.3, "CCSD(T)": 102.0, "ZBL": 104.6, "Kr–C": 111.2, "Molière": 146.3}, {"distance_Å": 0.9, "r²SCAN": 61.81, "LDA": 59.53, "PBE0": 61.67, "ωB97M-V": 62.04, "Hartree–Fock": 65.15, "MP2": 62.12, "CCSD(T)": 62.8, "ZBL": 69.37, "Kr–C": 73.77, "Molière": 99.5}, {"distance_Å": 1.0, "r²SCAN": 37.45, "LDA": 35.43, "PBE0": 37.31, "ωB97M-V": 37.63, "Hartree–Fock": 40.53, "MP2": 37.76, "CCSD(T)": 38.38, "ZBL": 47.08, "Kr–C": 50.13, "Molière": 68.57}, {"distance_Å": 1.1, "r²SCAN": 22.62, "LDA": 20.84, "PBE0": 22.51, "ωB97M-V": 22.79, "Hartree–Fock": 25.55, "MP2": 22.94, "CCSD(T)": 23.52, "ZBL": 32.58, "Kr–C": 34.7, "Molière": 47.75}, {"distance_Å": 1.2, "r²SCAN": 13.7, "LDA": 12.15, "PBE0": 13.63, "ωB97M-V": 13.89, "Hartree–Fock": 16.54, "MP2": 14.03, "CCSD(T)": 14.57, "ZBL": 22.93, "Kr–C": 24.38, "Molière": 33.53}, {"distance_Å": 1.3, "r²SCAN": 8.25, "LDA": 6.926, "PBE0": 8.241, "ωB97M-V": 8.528, "Hartree–Fock": 11.09, "MP2": 8.598, "CCSD(T)": 9.136, "ZBL": 16.38, "Kr–C": 17.34, "Molière": 23.72}, {"distance_Å": 1.4, "r²SCAN": 4.741, "LDA": 3.607, "PBE0": 4.803, "ωB97M-V": 5.148, "Hartree–Fock": 7.667, "MP2": 5.116, "CCSD(T)": 5.661, "ZBL": 11.85, "Kr–C": 12.45, "Molière": 16.87}, {"distance_Å": 1.5, "r²SCAN": 2.385, "LDA": 1.361, "PBE0": 2.484, "ωB97M-V": 2.882, "Hartree–Fock": 5.367, "MP2": 2.741, "CCSD(T)": 3.293, "ZBL": 8.686, "Kr–C": 9.009, "Molière": 12.07}, {"distance_Å": 1.6, "r²SCAN": 0.801, "LDA": -0.16, "PBE0": 0.906, "ωB97M-V": 1.329, "Hartree–Fock": 3.44, "MP2": 1.106, "CCSD(T)": 1.648, "ZBL": 6.437, "Kr–C": 6.562, "Molière": 8.667}, {"distance_Å": 1.8, "r²SCAN": -0.976, "LDA": -1.733, "PBE0": -0.885, "ωB97M-V": -0.333, "Hartree–Fock": 0.467, "MP2": -0.629, "ZBL": 3.645, "Kr–C": 3.536, "Molière": 4.523}, {"distance_Å": 2.0, "r²SCAN": -2.363, "LDA": -2.999, "PBE0": -2.233, "ωB97M-V": -1.596, "Hartree–Fock": -1.014, "MP2": -1.899, "CCSD(T)": -1.586, "ZBL": 2.142, "Kr–C": 1.935, "Molière": 2.39}], "closest_approach": {"about": "The turning point of a head-on collision with that energy in the centre-of-mass frame, by interpolating each method's energies.", "values": [{"energy_eV": 1, "distance_Å": {"r²SCAN": 1.585, "LDA": 1.52, "PBE0": 1.593, "ωB97M-V": 1.63, "Hartree–Fock": 1.753, "MP2": 1.609, "ZBL": 2.309, "Kr–C": 2.224, "Molière": 2.278}, "formulas'_errors_in_%_of_r²SCAN's_distance": {"ZBL": 45.7, "Kr–C": 40.3, "Molière": 43.8}, "of_the_methods_but_Hartree–Fock": {"spread_in_%_of_r²SCAN's_distance": 6.9, "against_ZBL": "all stop the atoms closer together"}}, {"energy_eV": 3, "distance_Å": {"r²SCAN": 1.47, "LDA": 1.423, "PBE0": 1.474, "ωB97M-V": 1.494, "Hartree–Fock": 1.624, "MP2": 1.487, "CCSD(T)": 1.515, "ZBL": 1.872, "Kr–C": 1.854, "Molière": 1.928}, "formulas'_errors_in_%_of_r²SCAN's_distance": {"ZBL": 27.4, "Kr–C": 26.1, "Molière": 31.2}, "of_the_methods_but_Hartree–Fock": {"spread_in_%_of_r²SCAN's_distance": 6.2, "against_ZBL": "all stop the atoms closer together"}}, {"energy_eV": 10, "distance_Å": {"r²SCAN": 1.263, "LDA": 1.236, "PBE0": 1.262, "ωB97M-V": 1.267, "Hartree–Fock": 1.327, "MP2": 1.269, "CCSD(T)": 1.281, "ZBL": 1.454, "Kr–C": 1.468, "Molière": 1.557}, "formulas'_errors_in_%_of_r²SCAN's_distance": {"ZBL": 15.2, "Kr–C": 16.2, "Molière": 23.3}, "of_the_methods_but_Hartree–Fock": {"spread_in_%_of_r²SCAN's_distance": 3.6, "against_ZBL": "all stop the atoms closer together"}}, {"energy_eV": 30, "distance_Å": {"r²SCAN": 1.044, "LDA": 1.032, "PBE0": 1.043, "ωB97M-V": 1.045, "Hartree–Fock": 1.065, "MP2": 1.046, "CCSD(T)": 1.05, "ZBL": 1.123, "Kr–C": 1.141, "Molière": 1.232}, "formulas'_errors_in_%_of_r²SCAN's_distance": {"ZBL": 7.6, "Kr–C": 9.3, "Molière": 18.0}, "of_the_methods_but_Hartree–Fock": {"spread_in_%_of_r²SCAN's_distance": 1.8, "against_ZBL": "all stop the atoms closer together"}}, {"energy_eV": 100, "distance_Å": {"r²SCAN": 0.802, "LDA": 0.797, "PBE0": 0.802, "ωB97M-V": 0.803, "Hartree–Fock": 0.81, "MP2": 0.803, "CCSD(T)": 0.804, "ZBL": 0.811, "Kr–C": 0.825, "Molière": 0.899}, "formulas'_errors_in_%_of_r²SCAN's_distance": {"ZBL": 1.1, "Kr–C": 2.9, "Molière": 12.1}, "of_the_methods_but_Hartree–Fock": {"spread_in_%_of_r²SCAN's_distance": 0.9, "against_ZBL": "all stop the atoms closer together"}}, {"energy_eV": 300, "distance_Å": {"r²SCAN": 0.575, "LDA": 0.573, "PBE0": 0.575, "ωB97M-V": 0.576, "Hartree–Fock": 0.578, "MP2": 0.576, "CCSD(T)": 0.576, "ZBL": 0.574, "Kr–C": 0.585, "Molière": 0.626}, "formulas'_errors_in_%_of_r²SCAN's_distance": {"ZBL": -0.3, "Kr–C": 1.6, "Molière": 8.7}, "of_the_methods_but_Hartree–Fock": {"spread_in_%_of_r²SCAN's_distance": 0.5, "against_ZBL": "they disagree on the sign"}}, {"energy_eV": 1000, "distance_Å": {"r²SCAN": 0.3741, "LDA": 0.3734, "PBE0": 0.374, "ωB97M-V": 0.3742, "Hartree–Fock": 0.3749, "MP2": 0.3742, "CCSD(T)": 0.3743, "ZBL": 0.3688, "Kr–C": 0.3745, "Molière": 0.3819}, "formulas'_errors_in_%_of_r²SCAN's_distance": {"ZBL": -1.4, "Kr–C": 0.1, "Molière": 2.1}, "of_the_methods_but_Hartree–Fock": {"spread_in_%_of_r²SCAN's_distance": 0.2, "against_ZBL": "all stop the atoms farther apart"}}, {"energy_eV": 3000, "distance_Å": {"r²SCAN": 0.2273, "LDA": 0.227, "PBE0": 0.2273, "ωB97M-V": 0.2273, "Hartree–Fock": 0.2275, "MP2": 0.2273, "CCSD(T)": 0.2274, "ZBL": 0.2283, "Kr–C": 0.2292, "Molière": 0.2259}, "formulas'_errors_in_%_of_r²SCAN's_distance": {"ZBL": 0.4, "Kr–C": 0.8, "Molière": -0.6}, "of_the_methods_but_Hartree–Fock": {"spread_in_%_of_r²SCAN's_distance": 0.1, "against_ZBL": "all stop the atoms closer together"}}]}, "momentum_transfer_cross_section": {"about": "The classical scattering integral of 1 − cos θ over the impact area, at that energy in the centre-of-mass frame, by our own quadrature. A calculated curve counts only where it's positive, so the pair's attraction is left out. The nuclear stopping is the energy that the moving atom loses to one at rest, integrated over the impact area, and so is that area times half its loss in a head-on collision. It's for the elements' mean masses, and leaves out electronic stopping.", "values": [{"energy_eV": 100, "area_Å²": {"r²SCAN": 2.42, "LDA": 2.38, "PBE0": 2.41, "ωB97M-V": 2.42, "Hartree–Fock": 2.47, "MP2": 2.42, "CCSD(T)": 2.43, "ZBL": 2.55, "Kr–C": 2.64, "Molière": 3.13}, "formulas'_errors_in_%_of_r²SCAN's_area": {"ZBL": 5.5, "Kr–C": 9.4, "Molière": 29.6}, "nuclear_stopping": {"B on Y": {"energy_in_the_laboratory_eV": 112, "eV_Å²": {"r²SCAN": 52.4, "ZBL": 55.3}}, "Y on B": {"energy_in_the_laboratory_eV": 922, "eV_Å²": {"r²SCAN": 431.0, "ZBL": 455.0}}}}, {"energy_eV": 300, "area_Å²": {"r²SCAN": 1.34, "LDA": 1.33, "PBE0": 1.34, "ωB97M-V": 1.35, "Hartree–Fock": 1.36, "MP2": 1.35, "CCSD(T)": 1.35, "ZBL": 1.33, "Kr–C": 1.38, "Molière": 1.62}, "formulas'_errors_in_%_of_r²SCAN's_area": {"ZBL": -0.9, "Kr–C": 3.0, "Molière": 20.7}, "nuclear_stopping": {"B on Y": {"energy_in_the_laboratory_eV": 336, "eV_Å²": {"r²SCAN": 87.5, "ZBL": 86.7}}, "Y on B": {"energy_in_the_laboratory_eV": 2767, "eV_Å²": {"r²SCAN": 719.0, "ZBL": 713.0}}}}, {"energy_eV": 1000, "area_Å²": {"r²SCAN": 0.596, "LDA": 0.594, "PBE0": 0.596, "ωB97M-V": 0.597, "Hartree–Fock": 0.599, "MP2": 0.597, "CCSD(T)": 0.597, "ZBL": 0.584, "Kr–C": 0.605, "Molière": 0.661}, "formulas'_errors_in_%_of_r²SCAN's_area": {"ZBL": -2.1, "Kr–C": 1.5, "Molière": 10.8}, "nuclear_stopping": {"B on Y": {"energy_in_the_laboratory_eV": 1122, "eV_Å²": {"r²SCAN": 129.0, "ZBL": 127.0}}, "Y on B": {"energy_in_the_laboratory_eV": 9224, "eV_Å²": {"r²SCAN": 1060.0, "ZBL": 1040.0}}}}, {"energy_eV": 3000, "area_Å²": {"r²SCAN": 0.247, "LDA": 0.247, "PBE0": 0.247, "ωB97M-V": 0.247, "Hartree–Fock": 0.248, "MP2": 0.247, "CCSD(T)": 0.247, "ZBL": 0.242, "Kr–C": 0.247, "Molière": 0.249}, "formulas'_errors_in_%_of_r²SCAN's_area": {"ZBL": -2.1, "Kr–C": -0.1, "Molière": 0.6}, "nuclear_stopping": {"B on Y": {"energy_in_the_laboratory_eV": 3365, "eV_Å²": {"r²SCAN": 161.0, "ZBL": 157.0}}, "Y on B": {"energy_in_the_laboratory_eV": 27673, "eV_Å²": {"r²SCAN": 1320.0, "ZBL": 1290.0}}}}]}, "electronic_states": {"about": "In r²SCAN. The screening is the energy as a share of the bare nuclei's repulsion. The spin is the excess of electrons with one spin over those with the other, or 2S. Where S² is well over S(S + 1), the determinant mixes several spin states, and its spin needn't be the true ground state's. Other methods' spins are given where their lowest configuration's differs. A dipole is positive if the second atom's end is. The next configuration's energy is over the lowest's, and is given only where one that was run lies within 1 eV. It has to differ in its numbers of σ, π, δ or φ electrons, or of doubly filled orbitals.", "values": [{"distance_Å": 0.125, "screening": 0.408, "electrons": "19 σ, 20 π, 5 δ", "spin": 2, "S²": 2.0, "highest_filled_level_eV": -4.12, "dipole_D": 0.36, "next_configuration_eV": 0.48, "starts_tried": 19}, {"distance_Å": 0.15, "screening": 0.353, "electrons": "19 σ, 20 π, 5 δ", "spin": 2, "S²": 2.0, "highest_filled_level_eV": -4.1, "dipole_D": 0.28, "next_configuration_eV": 0.39, "starts_tried": 20}, {"distance_Å": 0.2, "screening": 0.273, "electrons": "19 σ, 20 π, 5 δ", "spin": 2, "S²": 2.0, "highest_filled_level_eV": -4.11, "dipole_D": 0.26, "next_configuration_eV": 0.17, "starts_tried": 21}, {"distance_Å": 0.25, "screening": 0.221, "electrons": "19 σ, 20 π, 5 δ", "spin": 2, "S²": 2.0, "highest_filled_level_eV": -4.1, "dipole_D": 0.34, "next_configuration_eV": 0.38, "starts_tried": 19}, {"distance_Å": 0.3, "screening": 0.182, "electrons": "19 σ, 20 π, 5 δ", "spin": 2, "S²": 2.0, "highest_filled_level_eV": -3.75, "dipole_D": 0.06, "starts_tried": 16}, {"distance_Å": 0.35, "screening": 0.148, "electrons": "19 σ, 20 π, 5 δ", "spin": 2, "S²": 2.0, "highest_filled_level_eV": -2.98, "dipole_D": -0.24, "spin_in_other_methods": {"LDA": 0, "ωB97M-V": 0, "MP2": 0, "CCSD(T)": 0}, "next_configuration_eV": 0.31, "starts_tried": 17}, {"distance_Å": 0.4, "screening": 0.119, "electrons": "20 σ, 20 π, 4 δ", "spin": 0, "S²": 0.0, "highest_filled_level_eV": -3.81, "dipole_D": 0.52, "next_configuration_eV": 0.33, "starts_tried": 12}, {"distance_Å": 0.45, "screening": 0.0974, "electrons": "20 σ, 20 π, 4 δ", "spin": 0, "S²": 0.0, "highest_filled_level_eV": -3.81, "dipole_D": 0.69, "next_configuration_eV": 0.97, "starts_tried": 12}, {"distance_Å": 0.5, "screening": 0.0804, "electrons": "20 σ, 20 π, 4 δ", "spin": 0, "S²": 0.0, "highest_filled_level_eV": -3.92, "dipole_D": 0.93, "starts_tried": 12}, {"distance_Å": 0.6, "screening": 0.0565, "electrons": "20 σ, 20 π, 4 δ", "spin": 0, "S²": 0.0, "highest_filled_level_eV": -4.52, "dipole_D": 1.6, "starts_tried": 5}, {"distance_Å": 0.7, "screening": 0.0406, "electrons": "20 σ, 20 π, 4 δ", "spin": 0, "S²": 0.0, "highest_filled_level_eV": -5.21, "dipole_D": 2.47, "starts_tried": 5}, {"distance_Å": 0.8, "screening": 0.0288, "electrons": "20 σ, 20 π, 4 δ", "spin": 0, "S²": 0.0, "highest_filled_level_eV": -5.41, "dipole_D": 3.38, "starts_tried": 5}, {"distance_Å": 0.9, "screening": 0.0198, "electrons": "20 σ, 20 π, 4 δ", "spin": 0, "S²": 0.0, "highest_filled_level_eV": -5.29, "dipole_D": 4.24, "starts_tried": 5}, {"distance_Å": 1.0, "screening": 0.0133, "electrons": "20 σ, 20 π, 4 δ", "spin": 0, "S²": 0.0, "highest_filled_level_eV": -5.1, "dipole_D": 5.03, "starts_tried": 7}, {"distance_Å": 1.1, "screening": 0.00886, "electrons": "20 σ, 20 π, 4 δ", "spin": 0, "S²": 0.0, "highest_filled_level_eV": -4.95, "dipole_D": 5.69, "starts_tried": 8}, {"distance_Å": 1.2, "screening": 0.00586, "electrons": "20 σ, 20 π, 4 δ", "spin": 0, "S²": 0.0, "highest_filled_level_eV": -4.88, "dipole_D": 6.14, "starts_tried": 8}, {"distance_Å": 1.3, "screening": 0.00382, "electrons": "20 σ, 20 π, 4 δ", "spin": 0, "S²": 0.0, "highest_filled_level_eV": -4.73, "dipole_D": 6.31, "starts_tried": 8}, {"distance_Å": 1.4, "screening": 0.00236, "electrons": "20 σ, 20 π, 4 δ", "spin": 0, "S²": 0.0, "highest_filled_level_eV": -4.28, "dipole_D": 6.34, "starts_tried": 15}, {"distance_Å": 1.5, "screening": 0.00127, "electrons": "20 σ, 20 π, 4 δ", "spin": 0, "S²": 0.0, "highest_filled_level_eV": -3.81, "dipole_D": 6.44, "next_configuration_eV": 0.73, "starts_tried": 16}, {"distance_Å": 1.6, "screening": 0.000457, "electrons": "20 σ, 20 π, 4 δ", "spin": 0, "S²": 0.0, "highest_filled_level_eV": -3.44, "dipole_D": 6.64, "spin_in_other_methods": {"Hartree–Fock": 4}, "next_configuration_eV": 0.46, "starts_tried": 15}, {"distance_Å": 1.8, "screening": -0.000626, "electrons": "21 σ, 19 π, 4 δ", "spin": 2, "S²": 2.02, "highest_filled_level_eV": -3.5, "dipole_D": 4.22, "spin_in_other_methods": {"LDA": 0, "PBE0": 4, "ωB97M-V": 0, "Hartree–Fock": 4, "MP2": 0}, "next_configuration_eV": 0.0, "starts_tried": 20}, {"distance_Å": 2.0, "screening": -0.00168, "electrons": "22 σ, 18 π, 4 δ", "spin": 4, "S²": 6.0, "highest_filled_level_eV": -3.89, "dipole_D": 3.85, "next_configuration_eV": 0.43, "starts_tried": 22}]}, "convergence_with_the_basis": [{"distance_Å": 0.25, "r²SCAN_eV": {"double_zeta": 2493.4, "triple_zeta": 2486.0, "quadruple_zeta": 2484.9}, "triple_over_quadruple_in_%": 0.0}, {"distance_Å": 0.6, "r²SCAN_eV": {"double_zeta": 265.7, "triple_zeta": 264.6, "quadruple_zeta": 264.4}, "triple_over_quadruple_in_%": 0.1}, {"distance_Å": 1.0, "r²SCAN_eV": {"double_zeta": 37.9, "triple_zeta": 37.45, "quadruple_zeta": 37.37}, "triple_over_quadruple_in_%": 0.2}, {"distance_Å": 1.5, "r²SCAN_eV": {"double_zeta": 2.532, "triple_zeta": 2.385, "quadruple_zeta": 2.375}, "triple_over_quadruple_in_%": 0.4}], "against_VASP": {"about": "How close VASP's PAW files can come. These are other runs than those above: r²SCAN without spin and with Fermi smearing of 0.3 eV, for the pair and its atoms, so that both codes treat spin and occupations alike. The values are free energies. VASP had its PBE-made files, a cubic box of 11 Å and the stated cutoff. Its error is against PySCF with all electrons, and includes those of its frozen cores, its overlapping spheres, its cutoff and its box, and that of PySCF's basis. The box's reached 3.5% in tests with Cs, at 3 eV. VASP's error is given as a percentage only where the all-electron repulsion is over 3 eV. A null is a run that didn't converge or finish, as VASP's may not where its spheres overlap far.", "values": [{"distance_Å": 0.7, "all_electrons_eV": 163.0, "VASP_eV": {"B and Y_sv at 400 eV": 131.4, "B_h_GW and Y_sv_GW at 900 eV": 161.7}, "error_in_%": {"B and Y_sv at 400 eV": -19.4, "B_h_GW and Y_sv_GW at 900 eV": -0.8}}, {"distance_Å": 0.8, "all_electrons_eV": 101.1, "VASP_eV": {"B and Y_sv at 400 eV": 80.93, "B_h_GW and Y_sv_GW at 900 eV": 101.5}, "error_in_%": {"B and Y_sv at 400 eV": -19.9, "B_h_GW and Y_sv_GW at 900 eV": 0.4}}, {"distance_Å": 0.9, "all_electrons_eV": 61.89, "VASP_eV": {"B and Y_sv at 400 eV": 52.05, "B_h_GW and Y_sv_GW at 900 eV": 62.25}, "error_in_%": {"B and Y_sv at 400 eV": -15.9, "B_h_GW and Y_sv_GW at 900 eV": 0.6}}, {"distance_Å": 1.0, "all_electrons_eV": 37.53, "VASP_eV": {"B and Y_sv at 400 eV": 33.92, "B_h_GW and Y_sv_GW at 900 eV": 37.7}, "error_in_%": {"B and Y_sv at 400 eV": -9.6, "B_h_GW and Y_sv_GW at 900 eV": 0.5}}, {"distance_Å": 1.1, "all_electrons_eV": 22.7, "VASP_eV": {"B and Y_sv at 400 eV": 21.46, "B_h_GW and Y_sv_GW at 900 eV": 22.75}, "error_in_%": {"B and Y_sv at 400 eV": -5.4, "B_h_GW and Y_sv_GW at 900 eV": 0.2}}, {"distance_Å": 1.2, "all_electrons_eV": 13.77, "VASP_eV": {"B and Y_sv at 400 eV": 13.21, "B_h_GW and Y_sv_GW at 900 eV": 13.77}, "error_in_%": {"B and Y_sv at 400 eV": -4.1, "B_h_GW and Y_sv_GW at 900 eV": 0.0}}, {"distance_Å": 1.3, "all_electrons_eV": 8.307, "VASP_eV": {"B and Y_sv at 400 eV": 7.962, "B_h_GW and Y_sv_GW at 900 eV": 8.28}, "error_in_%": {"B and Y_sv at 400 eV": -4.2, "B_h_GW and Y_sv_GW at 900 eV": -0.3}}, {"distance_Å": 1.4, "all_electrons_eV": 4.772, "VASP_eV": {"B and Y_sv at 400 eV": 4.596, "B_h_GW and Y_sv_GW at 900 eV": 4.737}, "error_in_%": {"B and Y_sv at 400 eV": -3.7, "B_h_GW and Y_sv_GW at 900 eV": -0.7}}, {"distance_Å": 1.5, "all_electrons_eV": 2.366, "VASP_eV": {"B and Y_sv at 400 eV": 2.317, "B_h_GW and Y_sv_GW at 900 eV": 2.334}}, {"distance_Å": 1.6, "all_electrons_eV": 0.697, "VASP_eV": {"B and Y_sv at 400 eV": 0.712, "B_h_GW and Y_sv_GW at 900 eV": 0.675}}, {"distance_Å": 1.8, "all_electrons_eV": -1.241, "VASP_eV": {"B and Y_sv at 400 eV": -1.208, "B_h_GW and Y_sv_GW at 900 eV": -1.242}}]}, "notes_on_the_results": {"doubts": ["CCSD(T) isn't given at 1.8 Å, where it probably missed its lowest state."]}, "run_times": ["a free atom's levels in PySCF, in r²SCAN and then Hartree–Fock, to choose its frozen core, 2 runs (1 atoms): 2 to 4 s each on 16 vCPUs (AMD EPYC).", "all-electron runs of a free atom in PySCF: a search of its configurations in r²SCAN, and then LDA, PBE0, ωB97M-V, Hartree–Fock, MP2 and CCSD(T), 2 runs (1 atoms): 6 to 431 s each on 16 vCPUs (AMD EPYC).", "all-electron runs of the pair at each distance in PySCF: a search of its configurations in r²SCAN, and then LDA, PBE0, ωB97M-V, Hartree–Fock, MP2 and CCSD(T) (2 atoms): 3,251 s on 16 vCPUs (AMD EPYC).", "a search of the pair's configurations, in all-electron Hartree–Fock in PySCF (2 atoms): 542 s on 16 vCPUs (AMD EPYC).", "all-electron runs of a free atom in PySCF, from each high-spin filling of its s and d orbitals: r²SCAN, LDA, PBE0, ωB97M-V, Hartree–Fock, MP2 and CCSD(T) (1 atoms): 219 s on 16 vCPUs (AMD EPYC).", "all-electron r²SCAN single points without spin in PySCF, of the pair and its atoms (2 atoms): 55 s on 16 vCPUs (AMD EPYC)."]}